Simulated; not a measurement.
{"reaction": "SiH3(NC4H8) → SiH2 + pyrrolidine", "what": "Reductive elimination of H–NC4H8 from (pyrrolidino)silane, in the gas", "ligands": {"NC4H8": "pyrrolidino"}, "about": "Each species is calculated as one uncharged molecule in vacuum, in its lowest form found, whatever its form in a real solid, liquid or vapour. Molecules are chosen to fill series, and some have never been made.", "series": ["Reductive elimination of H–X from SiH3X, in the gas"], "method": {"program": "The DFT code, in Gaussian basis sets, with all electrons and scalar relativity (X2C).", "structures": "Shapes, conformers and spins were searched with the learned potential OrbMol-v2. The lowest few of each spin were then relaxed in PBE0-D3(BJ), which also gave the harmonic vibrations. That used x2c-TZVPPall on C and H, and the energies' basis on other atoms.", "energies": "Single points on those structures, each with a search for lower electronic states, in x2c-TZVPPall (quadruple zeta from K on) with added diffuse functions, and with no counterpoise correction. Open shells are unrestricted, and so is a singlet where that lowers it. Each species has the spin that is lowest in ωB97M-V, which is the main method. ωB97M(2) is a double hybrid.", "CCSD(T)": "On restricted Hartree–Fock orbitals, in x2c-TZVPPall, plus MP2's change on going to x2c-QZVPPall with added diffuse functions. Hf to Hg instead have cc-pwCVTZ-PP and cc-pwCVQZ-PP, with core potentials. The valence is correlated, with any shells just under it, and the rest is frozen. It isn't extrapolated to a complete basis.", "thermal_terms": "An ideal gas at 1 bar, of rigid rotors with PBE0-D3(BJ)'s unscaled harmonic vibrations. The entropy of modes under about 100 cm⁻¹ is damped by Grimme's formula. Only one conformer counts, so entropies and free energies of floppy molecules are rough. All the methods share these terms, and the spin–orbit shift.", "charges_and_bond_orders": "Intrinsic charges and spin populations come from the DFT code's own form of intrinsic atomic orbitals, and bond orders are Wiberg–Mayer indices in similar orbitals.", "spin_orbit_coupling": "Only degenerate radicals' first-order lowering is counted, from their PBE0 orbitals, or for a free atom from the DFT code's built-in PBE atom."}, "check_against_measurements": "This reaction counts as unchecked, as the check had too few cases like it. On 16 measured enthalpies of reductive elimination (of H2, CH4, SiH4 or a halogen, mostly from groups 13 and 14), ωB97M-V is off by a mean of 11 kJ/mol (3.7%), and passes the marks that were set beforehand.", "check_of_the_search": "Of 139 random reactions that were searched again, with 2.5 times the effort and other random starts, 0 of 263 species and 2 of 32 saddles came out over 4 kJ/mol lower. The largest fall in a barrier was 41 kJ/mol (13%). The reaction enthalpies moved by a mean of 0.1 kJ/mol (0.04%). That leaves out 1 whose repeat hadn't ended.", "products_less_reactants": {"enthalpy_at_298_K_kJ_per_mol": {"ωB97M-V": 274.0, "PBE0-D3(BJ)": 286.2, "r²SCAN-D4": 295.3, "ωB97M(2)": 279.7, "CCSD(T)": 276.3}, "agreement": "The 5 values agree on its sign. They span 21 kJ/mol, or 8% of ωB97M-V's.", "its_parts_kJ_per_mol": {"ωB97M-V electronic energy": 277.5, "spin–orbit shift": 0.0, "PBE0-D3(BJ) zero-point energy": -7.0, "heating to 298 K": 3.6}, "PBE0-D3(BJ)_entropy_at_298_K_J_per_mol_K": 154, "ωB97M-V_Gibbs_energy_at_1_bar_kJ_per_mol": {"298 K": 228, "500 K": 196, "700 K": 165}, "D3(BJ)_dispersion's_part_of_PBE0's_value_kJ_per_mol": 9.2}, "barrier": {"path": "One step, in the reactant's spin, in which a hydrogen moves from the centre to the ligand, which leaves. No other mechanism was searched, and one may be faster.", "search": "It's the lowest found in 16 tries with the learned potential OrbMol-v2, refined in PBE0-D3(BJ). Only the potential's own saddle, which lies close by, was followed downhill to both sides.", "check_against_measurements": "This reaction counts as unchecked, as the check had too few cases like it. A check on 9 measured activation energies (of β-hydride elimination from alkyls of B, Al and Ga, and of the decay of SiH4, Si2H6 and GeH4) missed its marks, as only 5 gave a saddle in PBE0. With ωB97M-V added for such saddles, 9 of the same cases give one, and ωB97M-V is off by a mean of 10 kJ/mol (6.3%), and most on Si2H6, whose saddle lies under its products. Its changes between like molecules are 83% off, and too few are clear for a verdict.", "from_the_separate_reactants_to_the_saddle_without_tunnelling": {"enthalpy_at_298_K_kJ_per_mol": {"ωB97M-V": 276.1, "PBE0-D3(BJ)": 260.4, "r²SCAN-D4": 255.3, "ωB97M(2)": 279.3, "CCSD(T)": 276.2}, "agreement": "The 5 values agree on its sign. They span 24 kJ/mol, or 9% of ωB97M-V's.", "its_parts_kJ_per_mol": {"ωB97M-V electronic energy": 284.9, "spin–orbit shift": 0.0, "PBE0-D3(BJ) zero-point energy": -8.2, "heating to 298 K": -0.5}, "PBE0-D3(BJ)_entropy_at_298_K_J_per_mol_K": 1, "ωB97M-V_Gibbs_energy_at_1_bar_kJ_per_mol": {"298 K": 276, "500 K": 275, "700 K": 274}, "D3(BJ)_dispersion's_part_of_PBE0's_value_kJ_per_mol": -0.8}, "saddle_in_PBE0-D3(BJ)": {"imaginary_wavenumber_cm⁻¹": 1534, "breaking": [{"bond": "Si–H", "length_Å": 1.606, "order": 0.61}, {"bond": "Si–N", "length_Å": 1.863, "order": 0.84}], "forming": [{"bond": "N–H", "length_Å": 1.399, "order": 0.34}], "moving_hydrogen's_intrinsic_charge_e": 0.15, "centre's_intrinsic_charge_e": 0.29, "atoms_Å": "Si 0.000 0.000 0.000; H -1.361 -0.253 -0.568; H -0.018 0.703 1.444; H 0.915 -0.958 -0.715; C 0.413 -1.259 3.891; C -0.994 -1.816 3.661; C -1.416 -1.254 2.292; N -0.210 -0.653 1.732; C 0.947 -1.113 2.476; H 0.367 -0.276 4.365; H 1.028 -1.907 4.515; H -1.688 -1.542 4.455; H -0.961 -2.906 3.618; H -2.202 -0.499 2.372; H -1.792 -2.040 1.626; H 1.303 -2.078 2.085; H 1.768 -0.397 2.375"}}, "rates": {"method": "Transition-state theory for this one path, with no tunnelling or recrossing. It's capped where the step or its reverse would outrun the collisions of hard spheres 5 Å across. It's the forward rate alone, in the high-pressure limit, so a small molecule at a reactor's pressure can be far slower, and a surface far faster. The rates aren't checked against measurements, and an error of 10 kJ/mol changes one 8-fold at 300 °C. The methods share their entropies, whose error can be tenfold too, and isn't in the spread.", "200 °C": {"log10_of_the_rate_per_s": {"ωB97M-V": -17.4, "PBE0-D3(BJ)": -15.6, "r²SCAN-D4": -15.1, "ωB97M(2)": -17.7, "CCSD(T)": -17.4}, "spread_across_methods_in_powers_of_ten": 2.6, "in_ωB97M-V": {"set_by": "the saddle", "ΔH_kJ_per_mol": 276, "log10_of_the_prefactor_of_exp(−ΔH/RT)_per_s": 13.1}}, "300 °C": {"log10_of_the_rate_per_s": {"ωB97M-V": -11.9, "PBE0-D3(BJ)": -10.5, "r²SCAN-D4": -10.0, "ωB97M(2)": -12.2, "CCSD(T)": -11.9}, "spread_across_methods_in_powers_of_ten": 2.2, "in_ωB97M-V": {"set_by": "the saddle", "ΔH_kJ_per_mol": 275, "log10_of_the_prefactor_of_exp(−ΔH/RT)_per_s": 13.1}}, "400 °C": {"log10_of_the_rate_per_s": {"ωB97M-V": -8.1, "PBE0-D3(BJ)": -6.9, "r²SCAN-D4": -6.5, "ωB97M(2)": -8.4, "CCSD(T)": -8.1}, "spread_across_methods_in_powers_of_ten": 1.9, "in_ωB97M-V": {"set_by": "the saddle", "ΔH_kJ_per_mol": 275, "log10_of_the_prefactor_of_exp(−ΔH/RT)_per_s": 13.2}}}, "species": [{"species": "SiH3(NC4H8)", "name": "(pyrrolidino)silane", "formula": "C4H11NSi", "spin": "singlet", "starts_relaxed": {"by the learned potential": 16, "by DFT, until clearly higher": 2}, "in_PBE0-D3(BJ)": {"bonds_to_the_centre": [{"ligand": "H", "count": 1, "distances_Å": {"Si–H": 1.496}, "bond_order": 0.89, "relaxed_force_constant_N_per_m": 265, "ligand's_intrinsic_charge_e": -0.17}, {"ligand": "H", "count": 2, "distances_Å": {"Si–H": 1.486}, "bond_order": 0.95, "relaxed_force_constant_N_per_m": 281, "ligand's_intrinsic_charge_e": -0.14}, {"ligand": "NC4H8", "count": 1, "distances_Å": {"Si–N": 1.714}, "bond_order": 0.89, "relaxed_force_constant_N_per_m": 408, "ligand's_intrinsic_charge_e": -0.34}], "angles_degrees": {"H–Si–H": [107, 111], "H–Si–N": [108, 115]}, "centre's_charge_e": {"intrinsic": 0.78, "Bader": 2.82}, "dipole_moment_D": 1.23, "highest_filled_level_eV": -6.4, "orbital_gap_eV": 6.17, "zero_point_energy_kJ_per_mol": 378.9, "entropy_at_298_K_J_per_mol_K": 353, "strongest_harmonic_infrared_bands_[cm⁻¹,km/mol]": [[959, 273], [1121, 106], [2154, 180], [2218, 214], [2958, 157]], "atoms_Å": "Si 0.000 0.000 0.000; H -0.038 -0.888 -1.203; H -1.225 0.840 -0.027; H 1.224 0.836 -0.102; C 0.877 -1.707 3.514; C -0.664 -1.697 3.563; C -1.097 -1.474 2.110; N 0.045 -0.818 1.505; C 1.220 -1.478 2.037; H 1.284 -0.901 4.125; H 1.301 -2.642 3.882; H -1.020 -0.881 4.191; H -1.075 -2.623 3.965; H -1.993 -0.857 2.020; H -1.310 -2.442 1.630; H 1.402 -2.445 1.541; H 2.111 -0.863 1.894"}}, {"species": "SiH2", "name": "silylene", "formula": "H2Si", "spin": "singlet", "spins_tried": ["singlet", "triplet"], "starts_relaxed": {"by the learned potential": 14, "by DFT, until clearly higher": 6}, "in_PBE0-D3(BJ)": {"bonds_to_the_centre": [{"ligand": "H", "count": 2, "distances_Å": {"Si–H": 1.525}, "bond_order": 0.98, "relaxed_force_constant_N_per_m": 239, "ligand's_intrinsic_charge_e": -0.12}], "angles_degrees": {"H–Si–H": [91]}, "centre's_charge_e": {"intrinsic": 0.23, "Bader": 1.36}, "dipole_moment_D": 0.16, "highest_filled_level_eV": -6.89, "orbital_gap_eV": 3.77, "zero_point_energy_kJ_per_mol": 30.5, "entropy_at_298_K_J_per_mol_K": 208, "strongest_harmonic_infrared_bands_[cm⁻¹,km/mol]": [[1009, 74], [2042, 479]], "atoms_Å": "Si 0.000 0.000 0.000; H -1.239 -0.856 0.246; H 0.580 -1.053 -0.939"}}, {"species": "pyrrolidine", "name": "pyrrolidine", "formula": "C4H9N", "smiles": "C1CCNC1", "spin": "singlet"}], "run_times": ["search over shapes, conformers and spins, with the learned potential OrbMol-v2, 3 runs (3 to 17 atoms): 11 to 29 s each on 4 vCPUs (AMD EPYC).", "PBE0-D3(BJ) relaxations and vibrations, in the DFT code (17 atoms): 77 s on 8 vCPUs (AMD EPYC).", "single points in four functionals, with PBE0's charges and bond orders, in the DFT code, 2 runs (17 atoms): 64 to 69 s each on 8 vCPUs (AMD EPYC).", "PBE0-D3(BJ) relaxations and vibrations, in the DFT code, 2 runs (3 to 14 atoms): 23 to 25 s each on 4 vCPUs (AMD EPYC, Intel Xeon).", "single points in four functionals, with PBE0's charges and bond orders, in the DFT code, 2 runs (3 to 14 atoms): 11 to 39 s each on 4 vCPUs (AMD EPYC).", "CCSD(T) in a triple-zeta basis, and MP2 in a quadruple-zeta one, in the DFT code, 3 runs (14 to 17 atoms): 22 to 97 s each on 16 vCPUs (AMD EPYC).", "CCSD(T) in a triple-zeta basis, and MP2 in a quadruple-zeta one, in the DFT code (3 atoms): 5 s on 4 vCPUs (AMD EPYC).", "search for the saddle point, with the learned potential OrbMol-v2 (17 atoms): 263 s on 4 vCPUs (AMD EPYC).", "PBE0-D3(BJ) saddle search and vibrations, in the DFT code (17 atoms): 77 s on 8 vCPUs (AMD EPYC)."]}